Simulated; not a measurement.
{"formula": "Zr2Al4C5", "space_group": "R-3m", "property": "surface energy and work function", "of": {"face": "(0 0 0 1)", "termination": "Al, with C at 0.32 Å beneath it as cut"}, "method": {"name": "r²SCAN on a slab", "program": "dft", "known_error": "In our r²SCAN tests, work functions were 0.2 eV too low on average and up to 0.7 (37 faces of 16 crystals), and five elements' mean surface energies within 21% of measurement; compounds' are untested."}, "notes": ["The surface stress is rough: in our test on one face of a metal, it went from 0.8 to 1.9 N/m with the mesh and the thickness.", "The cut breaks 20.7 Al–C (2.16 Å) bonds per nm², for the two new faces together.", "The slab is bare and stoichiometric. A learned potential (PET-OMat) chose its cut and starting positions, from which r²SCAN relaxed it. A reconstruction may have been missed, and no other thickness was tried.", "The remaining notes are on the crystal's structure and ground state.", "A measured crystal that otherwise matches it is reported with a distortion to a lower symmetry, which the calculated one lacks."], "structure": {"cell": {"a": 3.342, "c": 41.013}, "sites": [["Zr", "6c", 0, 0, 0.3665], ["Al", "6c", 0, 0, 0.0891], ["Al", "6c", 0, 0, 0.1891], ["C", "3a", 0, 0, 0], ["C", "6c", 0, 0, 0.1363], ["C", "6c", 0, 0, 0.2662]], "relaxed_in": "r²SCAN", "starting_structure": "a calculated one from the Materials Project", "slab": {"atoms": 11, "thickness_A": 13.7, "surface_cell": {"a": 3.34, "b": 3.34, "gamma": 120.0}}}, "values": {"surface_energy_J_per_m2": 1.19, "work_function_eV": 4.26, "tensile_surface_stress_averaged_over_directions_N_per_m": 2.5, "outer_atoms_move_out_from_slab_middle_A": {"Al": -0.1}}, "ground_state": {"method": "r²SCAN", "program": "dft", "energy_above_hull_meV_per_atom": 29, "magnetic_order": "none"}, "run_times": {"this_property": ["The learned potential PET-OMat, first guess at the structure, which DFT may not use (11 atoms): 7 s on 4 vCPUs (AMD EPYC).", "The learned potential PET-OMat, screening and relaxations of candidate slabs, 3 runs (at most 112 atoms): from 65 s (1 face) to 2.7 min (13 faces) on 16 vCPUs, summing to 5.1 min.", "r²SCAN relaxation in a fixed cell, 3 runs (cell with vacuum): from 6 s (11 atoms, 121 k-points, 4 steps) to 86 s (44 atoms, 33 k-points, 6 steps) on 16 vCPUs (Intel Xeon), summing to 2.6 min.", "r²SCAN single point (11 atoms, 289 k-points, cell with vacuum): 22 s on 4 vCPUs (Intel Xeon).", "r²SCAN single point, 5 runs: from 10 s (11 atoms, 1,445 k-points) to 78 s (44 atoms, 68 k-points, cell with vacuum) on 16 vCPUs (Intel Xeon), summing to 3.5 min.", "Together these used 3.0 vCPU-hours.", "These runs were for 3 cuts of its faces together."]}}